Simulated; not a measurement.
{"formula": "Zr3GeO8", "space_group": "I-42m", "property": "core-level binding energy in X-ray photoemission", "of": {"line": "Ge 3d5/2"}, "method": {"name": "HSE06 without the valence electrons' spin–orbit coupling, with a core electron taken out of one atom in a supercell of 96 atoms, and the valence electrons relaxed (ΔSCF)", "program": "dft", "known_error": "In our tests without moments, this calculation in HSE06 put 15 measured lines of elements past Ti too low by 0.4 to 2.8 eV, so only differences between one element's crystals should be set against measurements."}, "notes": ["The hole leaves the supercell charged. The DFT code adds 0.42 eV for its periodic images, with the electrons' permittivity of 4.5 to 4.9 that it gives in r²SCAN.", "Counted from the valence band's top, an energy tells as much of that top as of the atom's charge, and a spectrum that is counted from the Fermi level would lie higher.", "The energies are the calculation's own, with no measured line to set their scale. In the supercell, the DFT code's search for a lower state of the electrons was off. Satellites, vibrations and surfaces are left out.", "The remaining notes are on the crystal's structure and ground state.", "The gap in r²SCAN is typically 20 to 30% too narrow, by our tests."], "values": {"binding_energy_from_the_valence_band_top_eV": 28.22, "counted_from": "the valence band's top"}, "structure": {"cell": {"a": 5.015, "c": 10.493}, "sites": [["Zr", "2a", 0, 0, 0], ["Zr", "4d", 0, 0.5, 0.25], ["Ge", "2b", 0, 0, 0.5], ["O", "8i", 0.1961, 0.1961, 0.1598], ["O", "8i", 0.2132, 0.2132, 0.4113]], "relaxed_in": "r²SCAN", "starting_structure": "a measured one from the Crystallography Open Database"}, "ground_state": {"method": "r²SCAN", "program": "dft", "energy_above_hull_meV_per_atom": 2, "magnetic_order": "none"}, "notes_on_the_results": {"notes": ["The same calculation in plain r²SCAN gives 29.78 eV. Part of that difference is the core's own, and alike in all of the element's crystals."]}, "run_times": {"this_property": ["HSE06 single point (12 atoms, 72 k-points): 16 s on 16 vCPUs (AMD EPYC).", "r²SCAN DFPT permittivity and Born charges with their ground state (12 atoms, 75 k-points, 75-point k-mesh for the density and further k-points of its own for the field's response): 16 s on 4 vCPUs (AMD EPYC).", "pydefect, image-charge correction: 2 s on 4 vCPUs (AMD EPYC).", "HSE06 ΔSCF core-level binding energy from a ground state and a spin-polarised core-hole run (96 atoms, 9 k-points): 16 min on 32 vCPUs (AMD EPYC).", "r²SCAN single point (12 atoms, 72 k-points): 8 s on 4 vCPUs (AMD EPYC).", "r²SCAN ΔSCF core-level binding energy from a ground state and a spin-polarised core-hole run (96 atoms, 9 k-points): 84 s on 16 vCPUs (AMD EPYC).", "Together these used 8.8 vCPU-hours."]}}